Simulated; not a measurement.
{"formula": "Ba3Ag2Te4", "space_group": "C2/m", "property": "large polarons", "method": {"name": "r²SCAN+rVV10, by Fröhlich's model and Feynman's solution of it, from the band masses, the Born charges and the vibrations at Γ, with the response to a field in r²SCAN", "program": "dft", "known_error": "In our tests on six simple semiconductors and halides, the electrons' coupling lay within 20% of the value that follows from measurements in five (listed by Devreese, arXiv:cond-mat/0004497) and was half of it in CuCl (whose measured phonon we took from memory), and holes, edges of d or f bands and compounds of Pb, Bi or Po weren't tested."}, "notes": ["Spin–orbit coupling is left out. Where an edge is made of the levels of Te, other than s levels, it can change that carrier's mass severalfold, and the other values change with the mass.", "Masses are in electron masses, at the polar phonons' energy from each band edge, and α is the Fröhlich coupling. The model leaves out short-range forces, which can trap a carrier whatever its α.", "Here k is in the reciprocal vectors of the cell that is given.", "The remaining notes are on the crystal's structure and ground state.", "r²SCAN+rVV10 puts Cu's and Ag's filled d levels too high, so such a compound's gap is typically 0.6 to 1.1 eV too narrow, and can close.", "With spin–orbit coupling a gap in r²SCAN+rVV10 is usually too narrow, so it needn't be nearer the real one than the gap without."], "values": {"electron_frohlich_coupling": 1.62, "electron_polaron_binding_meV": 26, "electron_polaron_mass_m_e": 0.74, "hole_frohlich_coupling": 1.66, "hole_polaron_binding_meV": 27, "hole_polaron_mass_m_e": 0.79, "mean_longitudinal_polar_phonon_meV": 16}, "structure": {"cell": {"a": 15.866, "b": 4.638, "c": 10.136, "beta": 123.75}, "sites": [["Ag", "4i", 0.3076, 0, 0.6138], ["Ba", "2a", 0, 0, 0], ["Ba", "4i", 0.3663, 0, 0.2836], ["Te", "4i", 0.0848, 0, 0.4021], ["Te", "4i", 0.3202, 0, 0.9065]], "relaxed_in": "r²SCAN+rVV10", "starting_structure": "a calculated one from the Alexandria database"}, "ground_state": {"method": "r²SCAN+rVV10", "program": "dft", "energy_above_hull_meV_per_atom": 32, "magnetic_order": "none"}, "notes_on_the_results": {"notes": ["ε∞ is 7.05 and ε₀ is 14.2, and 1/ε∞ − 1/ε₀, as a mean over directions, is 0.0713. The longitudinal polar modes that screen most lie between 12 and 18 meV.", "Electrons, at the zone-boundary point k = (1, 0, 0): the conductivity mass is 0.51, and α uses ⟨√m⟩² = 0.60. Summed over the polar modes, α is 1.62, and with a mean phonon of 16 meV the length √(ħ/2mω) is 20.0 Å. The polaron is bound by 26.4 meV, and its mass is 0.74. With the band's anisotropy, the coupling is taken to add to the polaron's mass as α = 1.97 would in a round band. By direction and band, the masses run from about 0.25 to 1.4 or more, so one mass stands for them only roughly.", "Holes, at Γ: the conductivity mass is 0.50, and α uses ⟨√m⟩² = 0.62, over 2 bands. Summed over the polar modes, α is 1.66, and with a mean phonon of 16 meV the length √(ħ/2mω) is 19.7 Å. The polaron is bound by 27.0 meV, and its mass is 0.79. With the band's anisotropy, the coupling is taken to add to the polaron's mass as α = 2.35 would in a round band. The bands' mixing, which is left out, would make the polaron heavier. By direction and band, the masses run from about 0.18 to 3.4 or more, so one mass stands for them only roughly."]}, "run_times": {"this_property": ["r²SCAN+rVV10 finite-difference Γ-point phonons with their ground state (9 atoms, 48 k-points): 57 s on 16 vCPUs (AMD EPYC).", "r²SCAN DFPT permittivity and Born charges with their ground state (9 atoms, 48 k-points, 243-point k-mesh for the density and further k-points of its own for the field's response): 78 s on 16 vCPUs (AMD EPYC).", "r²SCAN+rVV10 single point with band energies, 2 runs (9 atoms, 36 k-points, bands at 105 k-points): 12 to 17 s each on 16 vCPUs (AMD EPYC).", "Together these used 44 vCPU-minutes."]}}